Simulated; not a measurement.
{"formula": "Rb3CoO2", "space_group": "Pnma", "property": "relaxed structure and formation energy", "method": {"name": "r²SCAN", "program": "dft", "known_error": "On oxides and halides in our tests, it missed measured formation enthalpies by 0.07 eV per atom and volumes by 1% on average. Its competing phases and elements may have used one too. Put on one zero, their energies agreed within 0.13 meV per atom in nine of ten, but about one magnetic run in fifty ended in another state."}, "notes": ["A learned potential took the relaxation's first steps, and DFT finished it. No distortion of lower symmetry was looked for, except any that an order of spins or orbitals brings, so the crystal may be unstable against one.", "The hull is built from a list of measured and predicted phases of these elements, in the same method. Most of those were relaxed by a learned potential and then loosely by DFT, which in a few left the potential's cell as it was.", "In our tests the cohesive energies of 22 transition metals missed by 0.4 eV per atom on average, and a compound carries its elements' errors in proportion.", "A label such as Rb1 counts that element's sites, in the structure's order.", "The formation energy is relative to bcc Rb, ferromagnetic fcc Co (lower in r²SCAN than its usual form) and O₂ molecules.", "r²SCAN can choose the wrong magnetic order, or give one to a crystal that really has none."], "caution": "Some of these results are doubtful; see the notes after them.", "structure": {"cell": {"a": 12.318, "b": 7.671, "c": 6.193}, "sites": [["Rb", "4c", 0.1022, 0.25, 0.2227], ["Rb", "8d", 0.1367, 0.0007, 0.6848], ["Co", "4c", 0.3808, 0.25, 0.6952], ["O", "4c", 0.2851, 0.25, 0.4862], ["O", "4c", 0.4703, 0.25, 0.9139]], "relaxed_in": "r²SCAN", "before_relaxation": {"source": "a measured one from the Crystallography Open Database", "space_group": "Pnma", "cell": {"a": 12.349, "b": 7.665, "c": 6.225}, "sites": [["Rb", "4c", 0.1015, 0.25, 0.2191], ["Rb", "8d", 0.1382, 0.0018, 0.6813], ["Co", "4c", 0.3805, 0.25, 0.6905], ["O", "4c", 0.2867, 0.25, 0.478], ["O", "4c", 0.462, 0.25, 0.921]]}}, "values": {"formation_energy_eV_per_atom": -1.164, "energy_above_hull_meV_per_atom": 0, "cohesive_energy_eV_per_atom": 3.27, "band_gap_eV": 1.45, "gap_is_direct": true, "least_direct_gap_eV": 1.45, "density_g_per_cm3": 3.94, "volume_Å3_per_atom": 24.38, "magnetic_order": "antiferromagnetic", "kind_of_order_is_decided_in_this_method": true, "net_moment_μB_per_formula_unit": 0.0, "dimensions_of_bonding": 3, "is_polar": false, "nearest_neighbours_Å": {"Co–O": 1.75, "Rb–O": 2.78}, "neighbours": {"Rb1": "2 O at 2.78 Å (90° apart) [3 more O at 4.11 Å]", "Rb2": "4 O (1 at 2.85, 2 at 2.87 and 1 at 2.92 Å) [RbO₄, with angles of 85 to 146°]", "Co": "2 O at 1.75 Å (177° apart)", "O1": "1 Co at 1.75 Å and 5 Rb (1 at 2.78, 2 at 2.85 and 2 at 2.92 Å) [OCoRb₅ octahedron, angles 75 to 105°]", "O2": "1 Co at 1.75 Å and 5 Rb (1 at 2.78 and 4 at 2.87 Å) [OCoRb₅ octahedron, angles 76 to 107°]"}, "shortest_distances_of_other_pairs_Å": {"Rb–Rb": 3.47, "Rb–Co": 3.56}, "lowest_mixture_of_other_formulas": [{"formula": "Rb5Co2O4", "space_group": "P-1", "share_of_atoms": 0.917, "formation_energy_eV_per_atom": -1.235, "structure_is_from": "the Materials Project"}, {"formula": "Rb", "share_of_atoms": 0.083}], "energy_above_that_mixture_meV_per_atom": -32}, "measured": ["Measured at an unlisted temperature: a = 12.349 Å, b = 7.665 Å and c = 6.225 Å (Sofin and Jansen, Zeitschrift für anorganische und allgemeine Chemie 627, 2115, 2001; COD 1532295). The relaxed volume is 0.7% smaller. In the measured cell, the relaxed fractional coordinates put every atom within 0.12 Å of its measured place.", "Measured: volume 24.55 Å³/atom (diffraction)."], "notes_on_the_results": {"notes": ["Another structure of this formula, one built by analogy in space group P4_2/mnm, lies 10 meV per atom above the crystal.", "The relaxed crystal is itself among the listed phases, one from the Materials Project, and the Materials Project or the COD lists a sample in its space group.", "The band gap is direct, at a point near k = (0, 0.4, 0.17). The valence bands are as high at the zone-boundary point k = (0, 0.5, 0), to within 0.01 eV. Here k is in the reciprocal axes of the conventional cell.", "Without a U, the gap in r²SCAN of a compound with moments on an open d shell can be several times too narrow."]}, "run_times": {"relaxation_and_ground_state": ["r²SCAN single point, 8 runs (24 atoms): from 17 s (18 k-points, light settings) to 48 s (18 k-points, spin-polarised) on 4 vCPUs (AMD EPYC), summing to 4.8 min.", "r²SCAN single point, 11 runs (spin-polarised): from 14 s (24 atoms, 18 k-points, light settings) to 57 s (24 atoms, 90 k-points) on 16 vCPUs (AMD EPYC), summing to 5.8 min.", "r²SCAN relaxation (24 atoms, 18 k-points, spin-polarised, 5 steps): 28 s on 16 vCPUs (AMD EPYC).", "r²SCAN single point with band energies, 2 runs (24 atoms, 90 k-points, spin-polarised): 93 s (bands at 60 k-points) and 1.9 min (bands at 52 k-points) on 16 vCPUs (AMD EPYC).", "Together these used 2.9 vCPU-hours."]}}